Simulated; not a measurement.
{"formula": "Bi2PdZrO6", "space_group": "C2", "property": "point defect", "of": {"defect": "Tm on Bi's site"}, "method": {"name": "r²SCAN supercell at one k-point, searched from several starting structures in PBEsol, relaxed in VASP, given its energies by single points in our DFT code, corrected for its size, and set against HSE06's band edges, with the 4f electrons of Tm held in the core, as many as Tm³⁺ has", "program": "VASP 6.6.1 for the supercells' structures, with our DFT code for their energies, our DFT code for the band edges and the permittivity, and pydefect 0.10.1 for the correction", "known_error": "This sort of defect wasn't checked systematically, but donors' levels deeper than 0.1 eV were 0.4 eV from measured ones on average, and anion vacancies' 0.6 eV; any level at which the 4f shell of Tm gains or loses an electron is missing, and so is any charge that needs one; formation energies were 0.5 eV off for Schottky and Frenkel pairs, nearly all in halides, and a like calculation of neutral oxygen vacancies was 0.8 eV off. All those tests but the oxygen vacancies' had VASP's energies for the supercells, and not our DFT code's. The cells weren't relaxed again in our DFT code, which would usually change the energies only slightly."}, "notes": ["Charges from +2 to −2 were calculated, in a supercell of 60 atoms whose images lie 10.0 Å apart. There, at one mean-value k-point, away from Γ, VASP relaxed 17 defect structures with PBEsol, and then, with r²SCAN, the best at each charge that the defect held. A relaxation stops, often at its first step in the second functional, once it is predicted to gain under 4 meV more in the first or 8 meV in the second, and that gain is counted. One that runs out of steps may have up to 50 meV left. The size correction (after Kumagai and Oba) uses a static permittivity of 28 to 106 by axis.", "The 4f electrons of Tm are held in the core, so any band edge, level or trapping that they would bring is left out.", "An electron that might trap itself beside it wasn't sought. Only the nearest neighbours are listed, so longer bonds may be left out. In such a compound of Bi and Pd, HSE06's gap may be too wide as well as too narrow, and the levels' depths err with it. The edges' error also passes into the formation energies of charged states, and of those with a shallow or localised carrier.", "The remaining notes are on the crystal's structure and ground state.", "In our tests on compounds of Rh, Ir, Pd, Pt or Au with oxygen or a halogen, the gap in r²SCAN was typically 30 to 50% narrower than HSE06's, which may itself be too wide."], "caution": "Some of these results are doubtful; see the notes after them.", "values": {"host_band_gap_eV": 2.62, "stable_charges": [0], "transition_levels": [], "formation_energy_with_fermi_level_at_valence_band_top_eV": {"0": 0.42}, "formation_energy_with_fermi_level_in_mid_gap_eV": 0.42, "growth_for_these_energies": {"favours_the_defect": "most", "chemical_potentials_from_elements_at_0_K_eV": {"Tm": -8.53, "Bi": -1.61}, "in_equilibrium_with": ["the phases into which the crystal would decompose, in its place", "solid ZrO₂ from the Materials Project", "solid Bi₂PdO₄ from the Materials Project", "solid PdO from the Materials Project", "solid Tm₄Zr₃O₁₂ from the Materials Project"]}}, "structure": {"cell": {"a": 10.788, "b": 5.558, "c": 5.013, "beta": 109.64}, "sites": [["Bi", "4c", 0.2418, 0, 0.7317], ["Pd", "2a", 0, 0.9525, 0], ["Zr", "2b", 0, 0.4407, 0.5], ["O", "4c", 0.0864, 0.6979, 0.3004], ["O", "4c", 0.0894, 0.1953, 0.3003], ["O", "4c", 0.181, 0.3901, 0.813]], "relaxed_in": "r²SCAN", "starting_structure": "a calculated one from the Alexandria database"}, "ground_state": {"method": "r²SCAN", "program": "our DFT code", "energy_above_hull_meV_per_atom": 109, "magnetic_order": "none"}, "notes_on_the_results": {"notes": ["Aligned by the mean electrostatic potential, HSE06's valence-band top lies 0.71 eV below r²SCAN's, and its conduction-band bottom 0.50 eV above r²SCAN's, whose gap is 1.41 eV with the supercell's settings. These values leave out spin–orbit coupling, which narrows the ground state's gap by 0.09 eV. Unless it is said below, a deep level stays put while those edges move, so its depth changes by that edge's shift.", "The formation energies and levels are from single points in our DFT code with r²SCAN, at the same k-point, on the structures that VASP relaxed: the perfect cell's and the defect's at charges of +2 and 0, and also as the trapped hole distorts it. The elements' energies are our DFT code's too, as the chemical potentials are. The structures, the spins, the orbitals that decide which states count and the relaxation that follows a capture are VASP's. So are r²SCAN's own gap and band edges above, and the energy by which the perfect crystal traps a carrier, which therefore compares only roughly with the energies here. Our DFT code holds the 4f electrons of Tm in the core too, with an f projector that was set by agreement with VASP.", "At a charge of 0, it has 6 O at 2.17 to 2.44 Å, where Bi had 5 O at 2.21 to 2.53 Å. At a charge of +1 the defect has the localised hole. 49% of its orbital is on one Pd, with 17% in all on two O nearby. The Pd's 4 bonds to O, of 2.00 to 2.05 Å, shorten by between 0.04 and 0.07 Å.", "These energies put the crystal 109 meV per atom above its competing phases of other formulas, so it is taken as level with them, which narrows the chemical potentials' range or fixes them.", "The following capture's numbers are only for information, and aren't settled, since the energy of one of its two charges isn't. At a charge of +1 the defect can capture an electron from the conduction-band bottom, which frees 2.46 eV. The atoms then move, and give 0.58 eV to phonons, so the emission peaks at 1.88 eV. Of that relaxation, 0.20 eV is the correction for the cell's size, mostly for the ions' polarisation beyond it. The motion and its forces are only those within the cell. By the forces that set off that motion, the phonons' mean energy is 62 meV, and so the Huang–Rhys factor is 9.4. That makes the band 0.45 eV wide at half its height in the cold, and 0.49 eV at 300 K. The two states' parabolas cross 1.5 eV up, which is the classical barrier to capture without light. Any error in HSE06's gap passes into these energies.", "A hole traps itself beside it by 0.12 eV, and in the perfect crystal by perhaps 0.19 eV, both by VASP, so the defect hardly binds it, and the energy and levels at a charge of +1 aren't counted.", "These numbers aren't settled, and are only for information. With the Fermi level at the valence-band top, the formation energy came out at 1.37 eV at a charge of +2 and 0.27 eV at +1. A localised carrier's energy is from an orbital of the distorted cell without it, and moves with its band edge from r²SCAN to HSE06. Counted from the valence-band top, the runs put the level (+1/0) at 0.15 eV.", "O₂ is taken as no richer than at 1000 K and 1 bar, and all else is at 0 K. No growth is in equilibrium with so unstable a crystal. Its own atoms' chemical potentials are on average 0.11 eV higher than those that are used, and one element's may be many times that, which would shift the formation energies, but not the levels."]}, "run_times": {"this_property": ["Our DFT code, r²SCAN single point (10 atoms, 72 k-points): 8 s on 4 vCPUs (Intel Xeon).", "Our DFT code, HSE06 single point with band energies (10 atoms, 135 k-points, bands at 6 k-points): 1.9 min on 16 vCPUs (AMD EPYC).", "Our DFT code, r²SCAN single point with band energies (10 atoms, 135 k-points, bands at 4 k-points): 17 s on 4 vCPUs (Intel Xeon).", "Our DFT code, r²SCAN DFPT Γ-point phonons, permittivity and Born charges with their ground state (10 atoms, 120 k-points, further k-points of its own for the field's response): 79 s on 16 vCPUs (AMD EPYC).", "Our DFT code, r²SCAN DFPT Γ-point phonons with their ground state (10 atoms, 480 k-points): 2.1 min on 16 vCPUs (Intel Xeon).", "pydefect, finite-size charge corrections, 20 runs: 2 to 4 s each on 4 vCPUs (AMD EPYC), summing to 59 s.", "Our DFT code, r²SCAN single point, 3 runs (60 atoms, 1 k-point): from 47 s to 51 s on 16 vCPUs (Intel Xeon), summing to 2.5 min.", "Our DFT code, r²SCAN single point (60 atoms, 1 k-point): 25 s on 4 vCPUs (Intel Xeon).", "Our DFT code, r²SCAN single point with band energies (10 atoms, 135 k-points, bands at 16 k-points): 35 s on 4 vCPUs (Intel Xeon).", "Its runs, timed or not, include those on the perfect crystal, and any on an element, but not those behind its hull of competing phases."]}}